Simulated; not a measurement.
{"formula": "RbAgPuBr6", "space_group": "P-31c", "property": "magnetic ordering temperature, exchange couplings and magnons", "method": {"name": "r²SCAN+U (U = 1 eV on Pu) fit to collinear orders' energies, with a classical Monte Carlo", "program": "The DFT code and UppASD 6.0.2", "known_error": "Our tests had too few crystals with such spins to give its error."}, "notes": ["These values belong to the calculated collinear order, which may well not be the real one, and another order would have others.", "The couplings are from the energies of collinear orders, with the relaxed crystal held. 9 runs were made, in cells of up to 36 atoms. The k-meshes have 15 to 32 points. The order's distortion, which is averaged out of the structure, is left out of these runs too. It lowers the calculated order, so the model can understate that order's stability and its ordering temperature.", "The Curie–Weiss temperature is much rougher than an ordering temperature, and can have the wrong sign where couplings compete.", "With the same couplings, quantum spins S would have mean-field and Curie–Weiss temperatures (S + 1)/S times as large as these classical ones.", "With a U the couplings and magnons may still be too strong. Classical spins order too low, which can hide that in the temperature.", "The remaining notes are on the crystal's structure and ground state.", "An order of f orbitals can distort a crystal far more here than it really does.", "The ground state's two gaps alone don't show whether spin–orbit coupling has inverted the bands.", "r²SCAN+U can choose the wrong magnetic order, or give one to a crystal that really has none."], "caution": "Some of these results are doubtful; see the notes after them.", "values": {"curie_temperature_K": null}, "structure": {"cell": {"a": 7.233, "c": 15.463}, "sites": [["Rb", "2b", 0, 0, 0], ["Ag", "2c", "1/3", "2/3", 0.25], ["Pu", "2d", "2/3", "1/3", 0.25], ["Br", "12i", 0.0106, 0.3649, 0.6458]], "relaxed_in": "r²SCAN+U (U = 1 eV on Pu)", "starting_structure": "a calculated one from the Alexandria database"}, "ground_state": {"method": "r²SCAN+U", "program": "dft", "energy_above_hull_meV_per_atom": 25, "magnetic_order": "ferromagnetic", "kind_of_order_is_decided_in_this_method": false}, "notes_on_the_results": {"notes": ["Because of the f moments of Pu, none of the figures below is given as a value.", "They are fitted to E = −Σ J e·e over pairs of unit vectors, so a positive J favours parallel spins. There are 2 couplings, out to 8.8 Å, which take in those of longer bonds. Of the couplings, 1 is too small to tell from none, and taken as none. The fit misses the energies by 0.02 meV per spin, where those energies span 0.88 meV per spin. The spins are Pu 4.0 μB, by the orders' net moments. Spin–orbit coupling is left out, and the functional describes the f moments of Pu badly, so what follows may be far from the truth.", "The chief couplings in meV, each with the first atom's number of such neighbours: Pu–Pu +0.21 (6 at 7.23 Å).", "All of one atom's couplings add up to: Pu +1.28 meV.", "In the model this order is stable against every small turn, so no spiral, canting or other order lies lower.", "In a classical Monte Carlo (UppASD) it orders at 2.4 K, against 5.0 K in mean field. In one direction its order has next to no stiffness, since its layers or chains are hardly coupled or since couplings cancel, and a lone layer or chain of such spins never quite orders. So the Monte Carlo's figure is only an estimate: the temperature at which the order spreads across the finite sample that was simulated, or across one of its layers. Whether and where the real crystal orders would depend on its anisotropy and on quantum fluctuations, which are left out. The Curie–Weiss temperature is +5.0 K for these classical spins.", "Magnons, by UppASD's linear spin-wave theory without anisotropy: their band is 0.96 meV wide, and some spins twist almost freely, at least in one direction, so no stiffness is given for the long waves.", "The remaining notes are on the crystal's structure and ground state.", "The ground state's moments on plutonium are the spins alone, without the orbital moments that spin–orbit coupling brings. The real moments on plutonium, and their order, may be quite different, or they may vanish.", "The magnetic order is undecided, since the lowest states are too close to rank with confidence. The spins lie 7.2 Å or more apart and hardly couple, so they would be paramagnetic at all but the lowest temperatures.", "An order of the f orbitals strains the crystal by up to 1.1% and shifts atoms by up to 0.05 Å, which is averaged out in the structure that is given."]}, "run_times": {"this_property": ["r²SCAN+U single point, 2 runs (18 atoms, 32 k-points, spin-polarised): 5.2 to 6.6 min each on 4 vCPUs (Intel Xeon).", "r²SCAN+U single point, 7 runs (36 atoms, spin-polarised): from 67 s to 4.9 min (both of those: 15 k-points) on 16 vCPUs (Intel Xeon), summing to 18 min.", "UppASD, classical Heisenberg Monte Carlo temperature scan with the model's ground state and spin waves (2 spins and 6 couplings per cell, supercells of some thousands of spins): 27 s on 16 vCPUs (AMD EPYC).", "Together these used 5.7 vCPU-hours."]}}